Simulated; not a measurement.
{"formula": "TlUSe2Cl", "space_group": "P2_1/m", "property": "magnetic ground state among collinear orders", "method": {"name": "r²SCAN+rVV10", "program": "dft", "known_error": "On compounds of Ce, Yb and the actinides in our tests, it told rightly whether a magnet has a net moment or is an antiferromagnet in 29 of 41, and gave moments to 30 of 43 that have no magnetic order. Its competing phases and elements may have used any of our builds. Put on one zero, their energies agreed within 0.13 meV per atom in nine of ten, but about one magnetic run in fifty ended in another state."}, "notes": ["The moments are spins alone, and a site's is that within a sphere whose radius is about 0.4 of its atom's shortest bond.", "A label such as Se1 counts that element's sites, in the structure's order.", "A partly filled 5f shell has several states in r²SCAN, and a calculation can end in one that is up to 0.1 eV per atom above the lowest, with another gap and another ranking of the magnetic orders.", "The moments on uranium are the spins alone, without the orbital moment, which opposes the spin and is usually as large or larger. The real moments on uranium, and their order, may be quite different, or they may vanish.", "r²SCAN puts the filled 5f levels of uranium too high and the empty ones too low, so the real gap may be much wider than r²SCAN's. The ground state leaves out spin–orbit coupling, which may narrow or close its gap."], "caution": "Some of these results are doubtful; see the notes after them.", "values": {"magnetic_order": "antiferromagnetic", "kind_of_order_is_decided_in_this_method": true, "net_moment_μB_per_formula_unit": 0.0, "site_moments_μB": {"U": [1.87, -1.87], "Se1": [0.05, -0.05]}, "list_of_orders": [{"order": "spins opposed in none of the U–U pairs at 4.12 Å, half at 4.32 Å, 3/4 at 7.25 Å and none at 7.28 Å", "energy_meV_per_magnetic_atom": -1.3}, {"order": "spins opposed in none of the U–U pairs at 4.12 Å, none at 4.32 Å, half at 7.25 Å and all at 7.28 Å", "energy_meV_per_magnetic_atom": -0.4}, {"order": "spins opposed in none of the U–U pairs at 4.12 Å, none at 4.32 Å, half at 7.25 Å and none at 7.28 Å", "energy_meV_per_magnetic_atom": -0.4}, {"order": "parallel spins", "energy_meV_per_magnetic_atom": 0}, {"order": "the ground state's order (spins opposed in none of the U–U pairs at 4.12 Å, all at 4.32 Å, all at 7.25 Å and none at 7.28 Å)", "energy_meV_per_magnetic_atom": 3.9}, {"order": "spins opposed in all of the U–U pairs at 4.12 Å, half at 4.32 Å, half at 7.25 Å and half at 7.28 Å", "energy_meV_per_magnetic_atom": 4.0}]}, "structure": {"cell": {"a": 8.725, "b": 4.202, "c": 8.899, "beta": 105.82}, "sites": [["Tl", "2e", 0.1887, 0.25, 0.2501], ["U", "2e", 0.686, 0.25, 0.1631], ["Se", "2e", 0.116, 0.25, 0.8737], ["Se", "2e", 0.5403, 0.25, 0.8307], ["Cl", "2e", 0.7986, 0.25, 0.4626]], "relaxed_in": "r²SCAN+rVV10", "starting_structure": "a calculated one from the Alexandria database"}, "ground_state": {"method": "r²SCAN+rVV10", "program": "dft", "energy_above_hull_meV_per_atom": 29}, "notes_on_the_results": {"notes": ["By their coarse meshes of k-points, the list's energies can be several meV off.", "The crystal's relaxation moved far from the starting structure.", "Spins are parallel out to 4.20 Å, and opposed in all of the U–U pairs at 4.27 Å. The spins form (101) layers 1.6 to 3.7 Å apart, two up and two down.", "This is the lowest state found from 11 collinear starts. The list's distances and energies, per U, are from rougher runs with fewer k-points, on the structure relaxed from parallel spins. With the two compared states relaxed and with the full k-points, this state lies 8.3 meV per U below parallel spins. The order that is lowest in the list was relaxed too, and ended clearly higher. The list leaves out further states, from +40 up. In the list, the state at −1.3 is a metal.", "This order ends lower than in the list, after a relaxation that strains the crystal by up to 1.9%.", "Its bands and formation energy have no values with spin–orbit coupling, since the further runs for that didn't find the crystal's gap again, even without the coupling.", "The sizes of their spin moments in μB with the coupling, and in brackets without it, are: U 1.76 (1.88)."]}}